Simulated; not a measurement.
{"formula": "Sr2In2O5", "space_group": "C2/m", "property": "refractive index and optical absorption", "method": {"name": "r²SCAN by independent particles, moved to HSE06's gap, without excitons, local fields, phonons or spin–orbit coupling", "program": "dft", "known_error": "In our tests on 54 crystals with direct gaps over 1.2 eV, it missed the refractive index measured below the gap by 3% on average, while Abbe numbers were about a quarter too high, and absorption near the edge was often only half the measured."}, "notes": ["The onsets share the error of HSE06's gap. In our tests on 31 oxides and halides of Zn, Cd, Ga, In, Ge, Sn or Sb, HSE06's gap was nearly always narrower than the measured one, by 0.55 eV on average.", "The remaining notes are on the crystal's structure and ground state.", "The gap of an oxide of Zn, Cd, In or tetravalent Sn in r²SCAN is often half the real one."], "caution": "The crystal's structure or ground state is in some doubt; see the notes after the results.", "values": {"refractive_index_at_long_wavelengths": 1.94, "electronic_permittivity": 3.75, "refractive_index_at_589_nm": 1.98, "refractive_index_at_589_nm_by_polarisation": {"along b": 1.97, "at 5° from c": 1.99, "nearly perpendicular to the bc plane": 2.0}, "birefringence_at_long_wavelengths": 0.028, "birefringence_at_589_nm": 0.033, "abbe_number": 25, "onset_of_direct_absorption_at_1_per_μm_eV": 3.53, "onset_above_band_gap_eV": 0.5, "onset_of_direct_absorption_at_10_per_μm_eV": 4.32, "direct_absorption_at_589_nm_per_μm": 0, "efficiency_of_an_ideal_solar_cell_0.5_μm_thick_by_direct_absorption_percent": 1.0}, "structure": {"cell": {"a": 11.621, "b": 4.124, "c": 6.694, "beta": 123.84}, "sites": [["Sr", "4i", 0.3756, 0, 0.7252], ["In", "4i", 0.1117, 0, 0.8079], ["O", "2a", 0, 0, 0], ["O", "4i", 0.122, 0, 0.4998], ["O", "4i", 0.3497, 0, 0.0836]], "relaxed_in": "r²SCAN", "starting_structure": "a calculated one from the Alexandria database"}, "ground_state": {"method": "r²SCAN", "program": "dft", "energy_above_hull_meV_per_atom": 87, "magnetic_order": "none"}, "notes_on_the_results": {"notes": ["Every transition is moved up by 0.93 eV, which makes the least direct gap 3.43 eV, as in HSE06. The band gap in HSE06 is 3.03 eV, and without phonons nothing is absorbed between the two.", "The transition across r²SCAN's least direct gap, at Γ, is allowed: its Kane energy 2|p|²/m is 1.40 eV, as a mean over polarisations.", "Some polarisation reaches 1 per μm at 3.45 eV, and at 3.82 eV all of them do, a spread of 0.38 eV. The first polarisation lies perpendicular to the ab plane and the last along b, 90° apart.", "Sunlight (AM1.5G) offers 1.7 mA/cm² above the band gap of 3.03 eV, of which a film 500 nm thick on a mirror, with no reflection at its front, absorbs 0.4 by direct transitions. With only the radiative loss of a perfect absorber with that gap, a film's efficiency would be 1.0%. With so indirect a gap a real film also absorbs with a phonon's help, as silicon does, and could be far more efficient.", "The remaining notes are on the crystal's structure and ground state.", "Another structure of this formula, a measured one (COD 2002271) in space group Ima2, lies 41 meV per atom below the crystal."]}, "run_times": {"this_property": ["HSE06 single point with band energies (9 atoms, 72 k-points, bands at 5 k-points): 16 s on 16 vCPUs (AMD EPYC).", "r²SCAN single point with independent-particle optics, 2 runs (9 atoms, 135 k-points): 14 s (1 k-point for the optics, 26 empty bands) and 3.9 min (39 empty bands) on 4 vCPUs (AMD EPYC).", "Together these used 21 vCPU-minutes."]}}